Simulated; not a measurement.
{"formula": "La2AuZn16", "space_group": "R3m", "property": "relaxed structure and formation energy", "method": {"name": "r²SCAN", "program": "dft", "known_error": "On alloys and other crystals with few anions or none in our tests, it missed measured formation enthalpies by 0.05 eV per atom and volumes by 1.5% on average. Its competing phases and elements may have used any of our builds. Put on one zero, their energies agreed within 0.13 meV per atom in nine of ten, but about one magnetic run in fifty ended in another state."}, "notes": ["A learned potential took the relaxation's first steps, and DFT finished it. No distortion of lower symmetry was looked for, except any that an order of spins or orbitals brings, so the crystal may be unstable against one.", "The values with spin–orbit coupling rest on a further run, with no atom moved. All the others leave it out.", "The hull is built from a list of measured and predicted phases of these elements, in the same method. Most of those were relaxed by a learned potential and then loosely by DFT, which in a few left the potential's cell as it was.", "In our tests the cohesive energies of 22 transition metals missed by 0.4 eV per atom on average, and a compound carries its elements' errors in proportion.", "The states at the Fermi level are averaged over about 0.1 eV.", "A label such as La1 counts that element's sites, in the structure's order.", "The formation energy is relative to double hcp La, fcc Au and hcp Zn.", "Our list of phases has no other structure of this formula, so none was compared."], "values": {"formation_energy_eV_per_atom": -0.32, "energy_above_hull_meV_per_atom": 5, "cohesive_energy_eV_per_atom": 2.15, "band_gap_eV": 0.0, "states_at_fermi_level_per_eV_per_atom": 0.28, "unenhanced_sommerfeld_coefficient_mJ_per_K2_per_mol_of_atoms": 0.65, "density_g_per_cm3": 8.08, "volume_Å3_per_atom": 16.44, "magnetic_order": "none", "formation_energy_with_spin_orbit_eV_per_atom": -0.323, "band_gap_with_spin_orbit_eV": 0.0, "states_at_fermi_level_with_spin_orbit_per_eV_per_atom": 0.27, "dimensions_of_bonding": 3, "is_polar": true, "nearest_neighbours_Å": {"Zn–Zn": 2.58, "Au–Zn": 2.68, "La–Zn": 3.14, "La–Au": 3.15}, "neighbours": {"La1": "19 Zn at 3.14 to 3.45 Å", "La2": "1 Au at 3.15 Å and 18 Zn at 3.23 to 3.47 Å", "Au": "13 Zn at 2.68 to 2.93 Å and 1 La at 3.15 Å", "Zn1": "1 Au at 2.68 Å, 12 Zn (3 at 2.73, 3 at 2.83 and 6 at 2.94 Å) and 1 La at 3.14 Å", "Zn2": "8 Zn at 2.58 to 2.82 Å, 1 Au at 2.84 Å and 3 La (1 at 3.25, 1 at 3.41 and 1 at 3.43 Å) [distorted icosahedron]", "Zn3": "9 Zn at 2.58 to 2.73 Å, 1 Au at 2.77 Å and 2 La at 3.45 and 3.47 Å [icosahedron]", "Zn4": "9 Zn at 2.58 to 2.83 Å and 3 La (1 at 3.25, 1 at 3.39 and 1 at 3.44 Å) [distorted icosahedron]", "Zn5": "9 Zn at 2.58 to 2.94 Å, 1 Au at 2.93 Å and 2 La at 3.23 and 3.24 Å [distorted icosahedron]"}, "lowest_mixture_of_other_formulas": [{"formula": "La2Zn17", "space_group": "R-3m", "share_of_atoms": 0.75, "formation_energy_eV_per_atom": -0.298, "structure_is_from": "the Materials Project"}, {"formula": "LaAu2Zn9", "space_group": "I4_1/amd", "share_of_atoms": 0.203, "formation_energy_eV_per_atom": -0.356, "structure_is_from": "Alexandria"}, {"formula": "LaAu2Zn2", "space_group": "I4/mmm", "share_of_atoms": 0.047, "formation_energy_eV_per_atom": -0.622, "structure_is_from": "OQMD"}], "energy_above_that_mixture_meV_per_atom": 5}, "structure": {"cell": {"a": 9.04, "c": 13.242}, "sites": [["La", "3a", 0, 0, 0], ["La", "3a", 0, 0, 0.3231], ["Au", "3a", 0, 0, 0.5608], ["Zn", "3a", 0, 0, 0.7632], ["Zn", "9b", 0.1636, 0.8364, 0.1511], ["Zn", "9b", 0.1677, 0.8323, 0.4946], ["Zn", "9b", 0.169, 0.831, 0.8396], ["Zn", "18c", 0.0448, 0.378, 0.3279]], "relaxed_in": "r²SCAN", "before_relaxation": {"source": "a guess, made by putting other elements into a known structure and scaling its cell", "space_group": "R3m", "cell": {"a": 9.028, "c": 13.248}, "sites": [["La", "3a", 0, 0, 0], ["La", "3a", 0, 0, 0.3269], ["Au", "3a", 0, 0, 0.5612], ["Zn", "3a", 0, 0, 0.7664], ["Zn", "9b", 0.1613, 0.8387, 0.1495], ["Zn", "9b", 0.1682, 0.8318, 0.497], ["Zn", "9b", 0.1721, 0.8279, 0.8448], ["Zn", "18c", 0.0362, 0.3692, 0.3301]]}}, "notes_on_the_results": {"notes": ["No lower state came from starting with parallel spins."]}, "run_times": {"relaxation_and_ground_state": ["The learned potential PET-MAD, first guess at the structure, which DFT may not use (19 atoms): 14 s on 4 vCPUs (Intel Xeon).", "r²SCAN single point, 2 runs (19 atoms): 34 s (5×5×5 k-mesh, light settings) and 35 s (32 k-points, spin-polarised) on 4 vCPUs (Intel Xeon).", "r²SCAN single point, 3 runs (19 atoms): from 12 s (400 k-points) to 25 s (5×5×5 k-mesh, spin-polarised, light settings) on 16 vCPUs, summing to 55 s.", "r²SCAN relaxation, 2 runs (19 atoms): 17 s (112 k-points, 5 steps) and 18 s (400 k-points, 4 steps) on 16 vCPUs.", "r²SCAN single point with band energies (19 atoms, 175 k-points, bands at 95 k-points): 17 s on 16 vCPUs (AMD EPYC).", "r²SCAN single point with density of states (19 atoms, 80 k-points, 640-point k-mesh for the density of states): 20 s on 16 vCPUs (AMD EPYC).", "r²SCAN+SOC single point with density of states (19 atoms, 80 k-points, 640-point k-mesh for the density of states): 42 s on 16 vCPUs (AMD EPYC).", "Together these used 51 vCPU-minutes."]}}